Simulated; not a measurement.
{"molecule": "Nb(OEt)2", "what": "How diethoxoniobium ionises, takes up an electron and breaks into ions, in the gas", "formula": "C4H10NbO2", "ligands": {"OEt": "ethoxo"}, "about": "Each species is calculated as one molecule in vacuum, in its lowest form found. Molecules are chosen to fill series, and some have never been made.", "series": ["The ions of M(OEt)2, in the gas", "The ions of NbX2, in the gas", "The ions of Nb(OEt)ₙ, in the gas", "Ions by the loss of OEt from M(OEt)2, in the gas", "Ions by the loss of X from NbX2, in the gas", "Ions by the loss of OEt from Nb(OEt)ₙ, in the gas"], "method": {"program": "PySCF 2.15.1, with density fitting. Our own code converges most of its orbitals, by direct minimisation, moves the atoms, and does some of its sums in a faster order.", "structures": "Relaxed in ωB97X-D3(BJ) and def2-TZVP (def2-SVP on C and H past 12 atoms), with core potentials beyond Kr, and with diffuse s and p functions for an anion. Differences of its forces gave the harmonic vibrations. Hirshfeld's charges and spins rest on spherical, spin-restricted Hartree–Fock atoms in their ground configurations, with fractional fillings.", "search": "A neutral's shapes, conformers and spins were searched with the learned potential OrbMol-v2, and then with DFT. Each ion was relaxed in its likely spins, first in def2-SVP, from the neutral's structure, from forms that the potential proposed and, with up to 8 atoms, from stretched and bent ones. It's the lowest form that any start reached, even if its bonds changed. Other isomers weren't searched for, and may lie lower.", "energies": "Differences of single points on those structures, with all electrons and scalar relativity (X2C), in x2c-TZVPPall with diffuse s, p and d functions (on H, x2c-TZVPall with a diffuse s). Each electronic state is the lowest found in ωB97X-D3(BJ), and the other methods start from it. Open shells are unrestricted, and so is a singlet where that was found to lower it. The main method is ωB97M-V, whose VV10 term is added after convergence, and B2GP-PLYP is a double hybrid. Each species has the spin that is lowest in ωB97M-V, unless all three other functionals put another lower. PBE0, and r²SCAN more so, tend to spread a hole or an extra electron too widely, which makes such ions too stable. An anion counts only if it holds its electron, in ωB97M-V and at its own structure, since the energy of one that doesn't depends on the basis.", "CCSD(T)": "On BHandHLYP's determinant of the same state, in x2c-QZVPPall with diffuse s to f functions (on H, x2c-TZVPPall with diffuse s and p). The empty orbitals are cut to the natural ones with fillings over about 10⁻⁴, and MP2 adds the rest. The valence is correlated, with the outer core of groups 1 to 12 and the filled d shell of groups 13 and 14. It isn't extrapolated to a complete basis.", "shared_terms": "Every method's value includes the same spin–orbit shift, from two-component X2C with Boettger's screening, in a split-valence basis, with 30% exact and 70% non-collinear Slater exchange, whose spin part is scaled where a transition metal's spin would otherwise change. In tests that scaling itself lowered a state by up to 0.14 eV (2% of an ionisation energy), and which states had it isn't recorded. The shift can also miss much of a degenerate level's lowering, which matters most in small radicals of heavy metals. Adiabatic values and thresholds are for 0 K, with the same unscaled zero-point energies. Vertical ones have none. An affinity is positive where the anion lies below the neutral.", "neutrals_whose_search_was_refined_in_PBE0-D3(BJ)_in_dft": ["OEt"]}, "checks_against_measurements": ["On 24 measured vertical ionisation energies of transition metals' compounds (d⁰ and d¹⁰ halides and oxides, metallocenes and two carbonyls), ωB97M-V is off by a mean of 0.22 eV (2.3%), which passes the limit of 5% that was set beforehand, as do its trends. It had no case like this one, so this counts as unchecked.", "On 23 measured adiabatic ionisation energies of transition metals' compounds (small oxides, carbonyls, Cp compounds and three monofluorides), ωB97M-V is off by a mean of 0.22 eV (2.9%), which passes the limit of 5% that was set beforehand, as do its trends. It had no case like this one, so this counts as unchecked.", "On 36 measured adiabatic electron affinities of transition metals' compounds (mostly oxides and carbonyls, with only two halides), ωB97M-V is off by a mean of 0.20 eV (9.8%), which passes the limit of 12% that was set beforehand, as do its trends. It had no case like this one, so this counts as unchecked.", "On 14 measured vertical detachment energies (two thirds of them of metal halides' closed-shell anions), ωB97M-V is off by a mean of 0.13 eV (2.7%), but that is too few to judge. It gave no value for 1 more. Its mean signed error is -2.0%, and its largest is 0.22 eV. Its differences between related molecules are 17% off, and 5 of the 5 that are clearly not zero have the right sign. The other methods' mean errors are PBE0-D3(BJ) 11.1% on 14, r²SCAN-D4 15.0% on 14, B2GP-PLYP-D3(BJ) 5.4% on 14, CCSD(T) 1.2% on 14.", "On 16 measured thresholds of dissociative ionisation (of halomethanes, three hydrides and three carbonyls), ωB97M-V is off by a mean of 0.25 eV (2.1%), which passes the limit of 3% that was set beforehand, as do its trends. It had no case like this one, so this counts as unchecked.", "Vertical affinities and the other thresholds have no check of their own."], "check_of_the_search": "120 of these molecules, of up to 25 atoms, were drawn at random and calculated again from other starts, with twice the search. Of 63 main-group ones, 59 kept their ionisation energies and adiabatic affinity within 0.05 eV (about 0.5% of an ionisation energy), and in 1 a value changed by over 0.2 eV or only one search found the ion. Of 57 with a transition metal, 54 kept their ionisation energies and adiabatic affinity within 0.05 eV (about 0.5% of an ionisation energy), and in none a value changed by over 0.2 eV or only one search found the ion.", "check_in_a_second_code": "Psi4 1.11 repeated ωB97M-V's single points for 56 small molecules drawn at random, from its own first guess and with no search for the electronic state. Of 99 adiabatic ionisation energies and affinities, 88 agree within 0.02 eV (about 0.2% of an ionisation energy, or 1% of an affinity), and 9 differ by over 0.1 eV. In 8 of those Psi4's total energies are the higher, as they would be if it stopped in a higher state. The median difference is 0.3 meV. ", "doubts": ["Some of these results are doubtful; see the notes after them."], "ionisation": {"vertical_ionisation_energy": {"eV": {"ωB97M-V": 6.57, "PBE0-D3(BJ)": 6.72, "r²SCAN-D4": 6.92, "B2GP-PLYP-D3(BJ)": 6.64, "CCSD(T)": 6.79}, "agreement": "They agree on its sign, and span 0.35 eV (5% of ωB97M-V's).", "of_which_eV": {"spin–orbit": 0.0}}, "adiabatic_ionisation_energy": {"eV": {"ωB97M-V": 6.46, "PBE0-D3(BJ)": 6.52, "r²SCAN-D4": 6.45, "B2GP-PLYP-D3(BJ)": 6.43, "CCSD(T)": 6.55}, "agreement": "They agree on its sign, and span 0.12 eV (2% of ωB97M-V's).", "of_which_eV": {"zero-point": 0.02, "spin–orbit": 0.0}}, "the_ion's_relaxation_from_the_neutral's_structure_in_ωB97M-V_eV": -0.12, "the_orbital_that_is_emptied_in_ωB97M-V": {"percent_on": {"Nb 5s": 57, "Nb 4d": 37}, "rms_radius_Å": 1.8, "without_that_electron_it_is_a": "triplet"}}, "attachment": {"vertical_electron_affinity": {"eV": {"ωB97M-V": 0.52, "PBE0-D3(BJ)": 0.26, "r²SCAN-D4": 0.21, "B2GP-PLYP-D3(BJ)": 0.35, "CCSD(T)": 0.51}, "agreement": "They agree on its sign, and span 0.31 eV (60% of ωB97M-V's).", "of_which_eV": {"spin–orbit": 0.0}}, "adiabatic_electron_affinity": {"eV": {"ωB97M-V": 0.59, "PBE0-D3(BJ)": 0.31, "r²SCAN-D4": 0.25, "B2GP-PLYP-D3(BJ)": 0.4, "CCSD(T)": 0.56}, "agreement": "They agree on its sign, and span 0.34 eV (58% of ωB97M-V's).", "of_which_eV": {"zero-point": 0.04, "spin–orbit": 0.0}}, "anion's_vertical_detachment_energy": {"eV": {"ωB97M-V": 0.59, "PBE0-D3(BJ)": 0.31, "r²SCAN-D4": 0.25, "B2GP-PLYP-D3(BJ)": 0.42, "CCSD(T)": 0.57}, "agreement": "They agree on its sign, and span 0.34 eV (58% of ωB97M-V's).", "of_which_eV": {"spin–orbit": 0.0}}, "the_ion's_relaxation_from_the_neutral's_structure_in_ωB97M-V_eV": -0.02, "the_extra_electron's_orbital_in_the_relaxed_anion_in_ωB97M-V": {"percent_on": {"Nb 5s": 71, "Nb 4d": 24}, "rms_radius_Å": 2.6, "without_that_electron_it_is_a": "quartet"}}, "breaking": {"a_threshold_is": "The least energy that an electron has to bring, for two parts at rest in their lowest forms. An ion can appear later than that, since no barrier or rate of breaking is calculated, and attachment happens only at the molecule's resonances, which aren't calculated either. A negative threshold means that the step gives out energy. To break a bond into neutrals or an ion pair, an electron usually has to excite the molecule first, which can take several eV more than the energy given. Only the breaks that are listed were calculated, and another, such as one within a ligand or the loss of H2 or HX, may need less.", "breaks": [{"parts": [{"species": "Nb(OEt)", "name": "ethoxoniobium", "spins": {"Nb(OEt)": "quintet", "Nb(OEt)⁺": "quartet", "Nb(OEt)⁻": "quartet"}, "in_ωB97M-V_eV": {"adiabatic ionisation energy": 5.98, "adiabatic electron affinity": 0.71}}, {"species": "OEt", "name": "ethoxyl radical", "spins": {"OEt": "doublet", "OEt⁺": "singlet", "OEt⁻": "singlet"}, "in_ωB97M-V_eV": {"adiabatic ionisation energy, to OEt⁺ (rearranged)": 6.28, "adiabatic electron affinity": 1.55}, "notes": ["OEt⁺ has 1 stretched or broken C–H bond (1.89 Å) and 1 new O–H contact at a bonding distance (0.98 Å).", "In the search's def2-SVP, the lowest form with the neutral's bonds is a triplet 3.9 eV higher, which may not be a minimum."]}], "thresholds": [{"bond dissociation energy at 0 K": "Nb(OEt)2 → Nb(OEt) + OEt", "eV": {"ωB97M-V": 5.09, "PBE0-D3(BJ)": 4.95, "r²SCAN-D4": 4.91, "B2GP-PLYP-D3(BJ)": 5.35, "CCSD(T)": 5.39}, "agreement": "They agree on its sign, and span 0.48 eV (9% of ωB97M-V's).", "of_which_eV": {"zero-point": -0.18, "spin–orbit": 0.0}}, {"dissociative ionisation": "e⁻ + Nb(OEt)2 → Nb(OEt)⁺ + OEt + 2 e⁻", "eV": {"ωB97M-V": 11.06, "PBE0-D3(BJ)": 11.02, "r²SCAN-D4": 11.0, "B2GP-PLYP-D3(BJ)": 11.21, "CCSD(T)": 11.32}, "agreement": "They agree on its sign, and span 0.32 eV (3% of ωB97M-V's).", "of_which_eV": {"zero-point": -0.16, "spin–orbit": 0.0}, "dissociation_energy_of_Nb(OEt)2⁺_into_these_in_ωB97M-V_eV": 4.6}, {"dissociative ionisation": "e⁻ + Nb(OEt)2 → Nb(OEt) + OEt⁺ (rearranged) + 2 e⁻", "eV": {"ωB97M-V": 11.36, "PBE0-D3(BJ)": 11.36, "r²SCAN-D4": 11.35, "B2GP-PLYP-D3(BJ)": 11.63, "CCSD(T)": 11.7}, "agreement": "They agree on its sign, and span 0.35 eV (3% of ωB97M-V's).", "of_which_eV": {"zero-point": -0.06, "spin–orbit": 0.0}, "dissociation_energy_of_Nb(OEt)2⁺_into_these_in_ωB97M-V_eV": 4.9}, {"dissociative attachment": "e⁻ + Nb(OEt)2 → Nb(OEt)⁻ + OEt", "eV": {"ωB97M-V": 4.37, "PBE0-D3(BJ)": 4.46, "r²SCAN-D4": 4.44, "B2GP-PLYP-D3(BJ)": 4.73, "CCSD(T)": 4.55}, "agreement": "They agree on its sign, and span 0.36 eV (8% of ωB97M-V's).", "of_which_eV": {"zero-point": -0.19, "spin–orbit": -0.01}, "dissociation_energy_of_Nb(OEt)2⁻_into_these_in_ωB97M-V_eV": 4.96}, {"dissociative attachment": "e⁻ + Nb(OEt)2 → Nb(OEt) + OEt⁻", "eV": {"ωB97M-V": 3.54, "PBE0-D3(BJ)": 3.49, "r²SCAN-D4": 3.41, "B2GP-PLYP-D3(BJ)": 3.74, "CCSD(T)": 3.73}, "agreement": "They agree on its sign, and span 0.33 eV (9% of ωB97M-V's).", "of_which_eV": {"zero-point": -0.17, "spin–orbit": 0.0}, "dissociation_energy_of_Nb(OEt)2⁻_into_these_in_ωB97M-V_eV": 4.12}, {"ion pair": "e⁻ + Nb(OEt)2 → Nb(OEt)⁺ + OEt⁻ + e⁻", "eV": {"ωB97M-V": 9.52, "PBE0-D3(BJ)": 9.56, "r²SCAN-D4": 9.51, "B2GP-PLYP-D3(BJ)": 9.61, "CCSD(T)": 9.67}, "agreement": "They agree on its sign, and span 0.16 eV (2% of ωB97M-V's).", "of_which_eV": {"zero-point": -0.15, "spin–orbit": 0.0}}]}], "notes": ["In ωB97M-V the lowest dissociative ionisation here is e⁻ + Nb(OEt)2 → Nb(OEt)⁺ + OEt + 2 e⁻, at 11.06 eV. It's the lowest in the other methods too.", "In ωB97M-V the lowest dissociative attachment here is e⁻ + Nb(OEt)2 → Nb(OEt) + OEt⁻, at 3.54 eV. It's the lowest in the other methods too."]}, "structures": [{"species": "Nb(OEt)2", "spin": "quartet", "⟨S²⟩_in_ωB97M-V": 3.76, "spins_relaxed": ["doublet", "quartet"], "electronic_energies_of_other_low_spins_over_this_one_eV": {"doublet": {"ωB97M-V": 0.43, "PBE0-D3(BJ)": 0.55, "r²SCAN-D4": 0.43, "B2GP-PLYP-D3(BJ)": 0.49, "note": "This is a mixture of spins (⟨S²⟩ is 1.57 in ωB97M-V), so the pure doublet's gap may differ much."}}, "starts_relaxed": {"by the learned potential": 46, "by DFT": 6}, "in_ωB97X-D3(BJ)": {"parts": [{"part": "Nb", "count": 1, "Hirshfeld_charge_e": 0.43, "Hirshfeld_spin": 2.95}, {"part": "OEt", "count": 2, "distances_Å": {"Nb–O": 1.891}, "Hirshfeld_charge_e": -0.21, "Hirshfeld_spin": 0.03}], "angles_degrees": {"O–Nb–O": [178]}, "zero_point_energy_eV": 3.835, "atoms_Å": "Nb 0.000 0.000 0.000; C 1.118 -0.681 -3.847; C 1.837 0.063 -2.731; O 1.076 0.071 -1.553; H 0.149 -0.205 -4.067; H 0.931 -1.726 -3.555; H 1.724 -0.679 -4.767; H 2.036 1.107 -3.034; H 2.814 -0.409 -2.523; C -1.459 -1.541 3.467; C -1.855 -0.285 2.705; O -1.079 -0.126 1.547; H -1.598 -2.435 2.839; H -0.401 -1.492 3.769; H -2.074 -1.654 4.374; H -2.921 -0.332 2.417; H -1.728 0.607 3.344"}}, {"species": "Nb(OEt)2⁺", "spin": "triplet", "⟨S²⟩_in_ωB97M-V": 2.01, "spins_relaxed": ["singlet", "triplet"], "electronic_energies_of_other_low_spins_over_this_one_eV": {"singlet": {"ωB97M-V": 0.35, "PBE0-D3(BJ)": 0.4, "r²SCAN-D4": 0.47, "B2GP-PLYP-D3(BJ)": 0.36, "note": "This is a mixture of spins (⟨S²⟩ is 1.00 in ωB97M-V), so the pure singlet's gap may differ much. It's probably about twice as large."}}, "starts_relaxed": {"by the learned potential": 60, "by DFT": 6}, "in_ωB97X-D3(BJ)": {"parts": [{"part": "Nb", "count": 1, "Hirshfeld_charge_e": 0.98, "Hirshfeld_spin": 1.94}, {"part": "OEt", "count": 2, "distances_Å": {"Nb–O": 1.811}, "Hirshfeld_charge_e": 0.01, "Hirshfeld_spin": 0.03}], "angles_degrees": {"O–Nb–O": [127]}, "zero_point_energy_eV": 3.851, "atoms_Å": "Nb 0.000 0.000 0.000; C -0.849 1.002 -3.593; C 0.546 1.029 -3.004; O 0.526 0.565 -1.638; H -1.528 1.661 -3.031; H -1.256 -0.021 -3.599; H -0.814 1.359 -4.633; H 0.968 2.045 -2.983; H 1.239 0.369 -3.546; C -3.763 0.455 -0.527; C -3.144 -0.261 0.654; O -1.704 -0.220 0.571; H -3.463 1.515 -0.549; H -3.476 -0.024 -1.476; H -4.860 0.415 -0.446; H -3.413 0.208 1.612; H -3.425 -1.324 0.689"}}, {"species": "Nb(OEt)2⁻", "spin": "triplet", "⟨S²⟩_in_ωB97M-V": 2.05, "spins_relaxed": ["singlet", "triplet", "quintet"], "electronic_energies_of_other_low_spins_over_this_one_eV": {"singlet": {"ωB97M-V": 0.38, "PBE0-D3(BJ)": 0.26, "r²SCAN-D4": 0.05, "B2GP-PLYP-D3(BJ)": 0.2, "note": "This is a mixture of spins (⟨S²⟩ is 1.00 in ωB97M-V), so the pure singlet's gap may differ much. It's probably about twice as large."}}, "starts_relaxed": {"by the learned potential": 84, "by DFT": 7}, "in_ωB97X-D3(BJ)": {"parts": [{"part": "Nb", "count": 1, "Hirshfeld_charge_e": -0.22, "Hirshfeld_spin": 2.02}, {"part": "OEt", "count": 2, "distances_Å": {"Nb–O": 1.916}, "Hirshfeld_charge_e": -0.39, "Hirshfeld_spin": -0.01}], "angles_degrees": {"O–Nb–O": [179]}, "zero_point_energy_eV": 3.797, "atoms_Å": "Nb 0.000 0.000 0.000; C 1.148 -0.699 -3.848; C 1.845 0.074 -2.731; O 1.097 0.085 -1.569; H 0.168 -0.246 -4.068; H 0.973 -1.741 -3.535; H 1.756 -0.700 -4.771; H 2.035 1.115 -3.068; H 2.839 -0.380 -2.536; C -1.456 -1.547 3.477; C -1.844 -0.279 2.719; O -1.093 -0.116 1.570; H -1.603 -2.431 2.837; H -0.391 -1.510 3.758; H -2.064 -1.663 4.393; H -2.923 -0.320 2.462; H -1.711 0.601 3.383"}}], "notes_on_the_results": {"doubts": ["In the reference determinant of B2GP-PLYP-D3(BJ), Nb(OEt)2⁻ is a mixture of spins (⟨S²⟩ is 2.29, against 2.00 for a pure triplet), which makes B2GP-PLYP-D3(BJ) less sure.", "In the reference determinant of B2GP-PLYP-D3(BJ), Nb(OEt)⁻ is a mixture of spins (⟨S²⟩ is 4.06, against 3.75 for a pure quartet), which makes B2GP-PLYP-D3(BJ) less sure.", "OEt keeps 1 imaginary mode, of up to 64i cm⁻¹, which pushing the atoms that way didn't remove.", "In the reference determinant of CCSD(T), Nb(OEt)2⁻ at the neutral's structure is a mixture of spins (⟨S²⟩ is 2.16, against 2.00 for a pure triplet), which makes CCSD(T) and B2GP-PLYP-D3(BJ) less sure."]}, "run_times": ["search over shapes, conformers and spins, with the learned potential OrbMol-v2, 2 runs (9 to 17 atoms): 23 to 88 s each on 4 vCPUs (AMD EPYC, Intel Xeon).", "ωB97X-D3(BJ) relaxations of a neutral species, with its vibrations, and its single points in four functionals and with spin–orbit coupling, and its ions at that structure, its Hartree–Fock orbitals and its dipole in small fields, in PySCF (17 atoms): 1,438 s on 8 vCPUs (AMD EPYC).", "CCSD(T) in a quadruple-zeta basis, in PySCF, 6 runs (17 atoms): 8,356 to 15,523 s each on 32 vCPUs (AMD EPYC, Intel Xeon).", "search over the ions' shapes, conformers and spins, with the learned potential OrbMol-v2, 3 runs (8 to 17 atoms): 37 to 192 s each on 4 vCPUs (AMD EPYC, Intel Xeon).", "ωB97X-D3(BJ) relaxations of a cation, with its vibrations, and its single points in four functionals and with spin–orbit coupling, in PySCF (17 atoms): 1,102 s on 8 vCPUs (AMD EPYC).", "ωB97X-D3(BJ) relaxations of an anion, with its vibrations, and its single points in four functionals and with spin–orbit coupling, in PySCF (17 atoms): 2,425 s on 8 vCPUs (Intel Xeon).", "ωB97X-D3(BJ) relaxations of a neutral species, with its vibrations, and its single points in four functionals and with spin–orbit coupling, and its ions at that structure, its Hartree–Fock orbitals and its dipole in small fields, in PySCF, 2 runs (8 to 9 atoms): 363 to 1,482 s each on 4 vCPUs (AMD EPYC).", "CCSD(T) in a quadruple-zeta basis, in PySCF, 6 runs (9 atoms): 374 to 1,296 s each on 8 vCPUs (AMD EPYC).", "ωB97X-D3(BJ) relaxations of a cation, with its vibrations, and its single points in four functionals and with spin–orbit coupling, in PySCF, 2 runs (8 to 9 atoms): 271 to 671 s each on 4 vCPUs (AMD EPYC).", "ωB97X-D3(BJ) relaxations of an anion, with its vibrations, and its single points in four functionals and with spin–orbit coupling, in PySCF, 2 runs (8 to 9 atoms): 289 to 1,536 s each on 4 vCPUs (AMD EPYC).", "CCSD(T) in a quadruple-zeta basis, in PySCF, 3 runs (8 atoms): 28 to 244 s each on 4 vCPUs (AMD EPYC)."]}